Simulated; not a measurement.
{"formula": "BaAgAu2Si", "space_group": "P4/mmm", "property": "electric field gradients and quadrupole couplings", "method": {"name": "r²SCAN", "program": "dft", "known_error": "These runs use's own PAW data, which differ from the ground state's."}, "notes": ["The gradients are for atoms at rest. Vzz is the tensor's principal value of largest size. A coupling is the size of eQVzz/h, for the isotope's tabulated quadrupole moment Q (Stone, IAEA, INDC(NDS)-0833, 2021).", "Spin–orbit coupling is left out, which can move the gradients at and beside Au. In our tests it moved some heavy elements' by next to nothing, and Bi's in Bi₂Se₃ by over half."], "caution": "Some of these results are doubtful; see the notes after them.", "structure": {"cell": {"a": 4.992, "c": 4.894}, "sites": [["Ba", "1a", 0, 0, 0], ["Ag", "1c", 0.5, 0.5, 0], ["Au", "2e", 0, 0.5, 0.5], ["Si", "1d", 0.5, 0.5, 0.5]], "relaxed_in": "r²SCAN", "starting_structure": "a calculated one from the Alexandria database"}, "values": {"sites": {"Ba": {"Vzz_1e21_V_per_m2": -1.9, "asymmetry": 0.0, "isotope": "137Ba", "quadrupole_coupling_size_MHz": 10.8, "highest_NQR_line_MHz": 5.41}, "Ag": {"Vzz_1e21_V_per_m2": -16.4, "asymmetry": 0.0}, "Au": {"Vzz_1e21_V_per_m2": -32.9, "asymmetry": 0.18, "Vzz_axis": "at right angles to c (towards a neighbouring Si)", "isotope": "197Au", "quadrupole_coupling_size_MHz": 435, "highest_NQR_line_MHz": 219}, "Si": {"Vzz_1e21_V_per_m2": -1.64, "asymmetry": 0.0}}}, "ground_state": {"method": "r²SCAN", "program": "dft", "energy_above_hull_meV_per_atom": 133, "magnetic_order": "none"}, "notes_on_the_results": {"notes": ["By Löwdin's projections in the DFT code, Au's d orbitals hold 9.68 electrons, and dxy + dx²−y² − (dxz + dyz)/2 − dz² is +0.12, with z along the axis of Vzz. These counts move charge from anions to cations, so they compare only between sites with like neighbours, and to about 0.03 electron. A positive imbalance makes Vzz more positive, but uneven p orbitals, which aren't counted, often outweigh it.", "The gradient at Au is less sure than the known error says. Those of linear gold(I) were 11 to 38% too small, and those of square-planar gold(III) up to 1.9 mm/s off, most of all where the measured one is near zero.", "At Ba, Ag and Si, a coarser mesh of k-points may change the gradient by up to a quarter, or by 0.04 × 10²¹ V/m² where it is small."]}, "run_times": {"this_property": ["r²SCAN single point with electric field gradients (5 atoms, 3,168 k-points): 55 s on 4 vCPUs (Intel Xeon).", "r²SCAN single point with electric field gradients on a coarser k-mesh as a check (5 atoms, 1,458 k-points): 20 s on 4 vCPUs (Intel Xeon).", "r²SCAN single point (5 atoms, 686 k-points): 20 s on 4 vCPUs (Intel Xeon).", "Together these used 6.3 vCPU-minutes."]}}